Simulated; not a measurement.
{"formula": "MgTiCu4Zn2", "space_group": "P4/mmm", "property": "relaxed structure and formation energy", "method": {"name": "r²SCAN", "program": "dft", "known_error": "On alloys and other crystals with few anions or none in our tests, it missed measured formation enthalpies by 0.05 eV per atom and volumes by 1.5% on average. Its competing phases and elements may have used any of our builds. Put on one zero, their energies agreed within 0.13 meV per atom in nine of ten, but about one magnetic run in fifty ended in another state."}, "notes": ["A learned potential took the relaxation's first steps, and DFT finished it. No distortion of lower symmetry was looked for, except any that an order of spins or orbitals brings, so the crystal may be unstable against one.", "The hull is built from a list of measured and predicted phases of these elements, in the same method. Most of those were relaxed by a learned potential and then loosely by DFT, which in a few left the potential's cell as it was.", "In our tests the cohesive energies of 22 transition metals missed by 0.4 eV per atom on average, and a compound carries its elements' errors in proportion.", "The states at the Fermi level are averaged over about 0.1 eV.", "A label such as Zn1 counts that element's sites, in the structure's order.", "The formation energy is relative to hcp Mg, ω-Ti (lower in r²SCAN than its usual form), fcc Cu and hcp Zn.", "Our list of phases has no other structure of this formula, so none was compared."], "structure": {"cell": {"a": 4.243, "c": 5.937}, "sites": [["Mg", "1a", 0, 0, 0], ["Ti", "1d", 0.5, 0.5, 0.5], ["Cu", "4i", 0, 0.5, 0.2596], ["Zn", "1b", 0, 0, 0.5], ["Zn", "1c", 0.5, 0.5, 0]], "relaxed_in": "r²SCAN", "before_relaxation": {"source": "a calculated one from the Open Quantum Materials Database", "space_group": "P4/mmm", "cell": {"a": 4.266, "c": 6.008}, "sites": [["Mg", "1a", 0, 0, 0], ["Ti", "1d", 0.5, 0.5, 0.5], ["Cu", "4i", 0, 0.5, 0.2577], ["Zn", "1b", 0, 0, 0.5], ["Zn", "1c", 0.5, 0.5, 0]]}}, "values": {"formation_energy_eV_per_atom": -0.121, "energy_above_hull_meV_per_atom": 55, "cohesive_energy_eV_per_atom": 3.24, "band_gap_eV": 0.0, "states_at_fermi_level_per_eV_per_atom": 0.42, "unenhanced_sommerfeld_coefficient_mJ_per_K2_per_mol_of_atoms": 0.98, "density_g_per_cm3": 7.1, "volume_Å3_per_atom": 13.36, "magnetic_order": "none", "dimensions_of_bonding": 3, "is_polar": false, "nearest_neighbours_Å": {"Cu–Zn": 2.56, "Ti–Cu": 2.56, "Mg–Cu": 2.62}, "neighbours": {"Mg": "8 Cu at 2.62 Å and 6 Zn (2 at 2.97 and 4 at 3.00 Å)", "Ti": "8 Cu at 2.56 Å and 6 Zn (2 at 2.97 and 4 at 3.00 Å)", "Cu": "2 Ti at 2.56 Å, 4 Zn (2 at 2.56 and 2 at 2.62 Å), 2 Mg at 2.62 Å and 6 Cu (1 at 2.85, 4 at 3.00 and 1 at 3.08 Å)", "Zn1": "8 Cu at 2.56 Å, 2 Mg at 2.97 Å and 4 Ti at 3.00 Å", "Zn2": "8 Cu at 2.62 Å, 2 Ti at 2.97 Å and 4 Mg at 3.00 Å"}, "lowest_mixture_of_other_formulas": [{"formula": "TiCu2Zn", "space_group": "Fm-3m", "share_of_atoms": 0.5, "formation_energy_eV_per_atom": -0.19, "structure_is_from": "the Materials Project"}, {"formula": "Mg2Cu3Zn", "space_group": "P6_3/mmc", "share_of_atoms": 0.188, "formation_energy_eV_per_atom": -0.173, "structure_is_from": "Alexandria"}, {"formula": "MgCuZn", "space_group": "Imma", "share_of_atoms": 0.188, "formation_energy_eV_per_atom": -0.208, "structure_is_from": "the Materials Project"}, {"formula": "Cu3Zn", "space_group": "Pm-3m", "share_of_atoms": 0.125, "formation_energy_eV_per_atom": -0.076, "structure_is_by_analogy": true}], "energy_above_that_mixture_meV_per_atom": 55}, "notes_on_the_results": {"notes": ["No lower state came from starting with parallel or opposed spins."]}, "run_times": {"relaxation_and_ground_state": ["The learned potential PET-MAD, first guess at the structure, which DFT may not use (8 atoms): 14 s on 4 vCPUs (AMD EPYC).", "r²SCAN single point, 11 runs: from 7 s (8 atoms, 294 k-points, light settings) to 24 s (16 atoms, 147 k-points, spin-polarised, light settings) on 4 vCPUs (AMD EPYC), summing to 2.5 min.", "r²SCAN single point, 2 runs (16 atoms, spin-polarised, light settings): 10 s (150 k-points) and 11 s (144 k-points) on 16 vCPUs (AMD EPYC).", "r²SCAN relaxation (8 atoms, 360 k-points, 6 steps): 19 s on 4 vCPUs (AMD EPYC).", "r²SCAN single point with band energies (8 atoms, 392 k-points, bands at 207 k-points): 19 s on 4 vCPUs (AMD EPYC).", "Together these used 19 vCPU-minutes."]}}